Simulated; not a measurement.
{"formula": "FePS3", "space_group": "C2/m", "property": "the gap in a hybrid made for molecules, with unscreened exchange at long range", "method": {"name": "a long-range corrected hybrid, starting from the crystal as relaxed in r²SCAN+rVV10", "program": "dft", "settings": {"hybrid": "LC-wPBE"}, "run_in": "LC-ωPBE", "as_run": ["The DFT code calculated the crystal as relaxed in r²SCAN+rVV10, with no atom moved and in its magnetic order, in LC-ωPBE, which has no exact exchange at short range and 100% at long range, on PBE."], "in_general": "CAM-B3LYP (Yanai et al., 2004) and LC-ωPBE (Vydrov and Scuseria, 2006) lack a crystal's screening. Spin–orbit coupling and zero-point motion are left out. Allowing for those, in our tests CAM-B3LYP's gaps were 1 to 3 eV too wide in semiconductors and main-group oxides, and LC-ωPBE's 4 to 5, reaching 5 and 7 with partly filled d shells. CAM-B3LYP was within about 1 eV in alkali halides and alkaline-earth fluorides. The DFT code gives the levels and the moments. Our own scripts find the band edges, taking levels between the k-mesh's points from a like hybrid of shorter range."}, "notes": ["The DFT code calculated the crystal as relaxed in r²SCAN+rVV10, with no atom moved and in its magnetic order, in LC-ωPBE, which has no exact exchange at short range and 100% at long range, on PBE."], "values": {"band_gap_by_LC-ωPBE_in_eV": 7.71}, "structure": {"cell": {"a": 5.864, "b": 10.304, "c": 6.692, "beta": 107.13}, "sites": [["Fe", "4g", 0, 0.1762, 0], ["P", "4i", 0.4473, 0, 0.8291], ["S", "4i", 0.2381, 0, 0.2394], ["S", "8j", 0.2467, 0.3336, 0.2481]], "relaxed_in": "r²SCAN+rVV10", "starting_structure": "a measured one from the Crystallography Open Database"}, "notes_on_the_results": {"notes": ["Band gap (LC-ωPBE): 7.71 eV, indirect. The least direct gap is 7.77 eV. That is in the zone of the magnetic cell, which is twice as large as the crystal's primitive cell and folds its bands. r²SCAN+rVV10's own gap is 0.59 eV, and direct.", "Moments in LC-ωPBE: Fe 3.53 (3.43 before) μB, with a net moment of 0.00 μB per formula unit."]}, "run_times": {"this_calculation": ["LC-ωPBE single point (20 atoms, 18 k-points, spin-polarised): 9.8 min on 16 vCPUs (AMD EPYC).", "The DFT code, double-range-separated hybrid single point with band energies, 2 runs (20 atoms, 18 k-points, spin-polarised): 11 min (bands at 2 k-points) and 15 min (bands at 9 k-points) on 16 vCPUs (Intel Xeon).", "Together these used 9.5 vCPU-hours."]}}